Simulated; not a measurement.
{"formula": "Ag3CuS2", "space_group": "R-3m", "property": "Bader charges", "method": {"name": "r²SCAN+rVV10, with Bader's analysis of the density", "program": "our DFT code", "known_error": "In our tests on over 100 crystals, our DFT code's and VASP's mean charges of an element differed by 0.01 e in the median, and by about 0.3 e at most, in perchlorates, where our DFT code's match a calculation with all the electrons."}, "notes": ["A Bader charge is not an oxidation state: in a salt it's usually smaller, and in an alloy it also counts how the atoms share the space.", "Our own script averages the atoms' charges, and gives any maximum of the density on a bond between two like atoms of a non-metal or metalloid to those atoms.", "The remaining notes are on the crystal's structure and ground state.", "r²SCAN+rVV10 puts Cu's and Ag's filled d levels too high, so such a compound's gap is typically 0.6 to 1.1 eV too narrow, and can close."], "caution": "The crystal's structure or ground state is in some doubt; see the notes after the results.", "structure": {"cell": {"a": 7.839, "c": 8.024}, "sites": [["Ag", "9d", 0.5, 0, 0.5], ["Cu", "3b", 0, 0, 0.5], ["S", "6c", 0, 0, 0.2387]], "relaxed_in": "r²SCAN+rVV10", "starting_structure": "a calculated one from the Alexandria database"}, "values": {"mean_charges_e": {"Ag": 0.33, "Cu": 0.4, "S": -0.7}, "mean_basin_volumes_Å3": {"Ag": 25.1, "Cu": 20.9, "S": 23.1}}, "ground_state": {"method": "r²SCAN+rVV10", "program": "our DFT code", "energy_above_hull_meV_per_atom": 114, "magnetic_order": "none"}, "notes_on_the_results": {"notes": ["The remaining notes are on the crystal's structure and ground state.", "Another structure of this formula, one from the Materials Project in space group I4_1/a, lies 95 meV per atom below the crystal."]}, "run_times": {"this_property": ["Our DFT code, r²SCAN+rVV10 single point with Bader charges (6 atoms, 7×7×7 k-mesh): 25 s on 4 vCPUs (Intel Xeon)."]}}